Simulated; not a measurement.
{"series": "Responses to fields and strains: GaN with 6 Zn on cation sites and 6 X on cation sites, in a cell of 48 formula units, stress-free", "what_changes": "the element X", "about": "These values are gathered from the members' own records, and the series may have further members that aren't given here. A pair of members is compared in the methods that have both. The methods disagree on it if two put it in opposite orders, each by more than any stated margin, and it's otherwise too close to tell if one is within that margin. Signs are counted likewise. A percentage is null where the mean size is within the margin. Agreement between methods doesn't show that they're right.", "quantities": [{"quantity": "the wurtzite phase's static permittivity along c", "methods_and_checks": ["DFT, for one domain at 0 K, from structures that the learned potential PET-MAD proposed. Each functional has its own relaxations. Against measurements, the static permittivity of stress-free cells in r²SCAN+rVV10 had errors of +0 to +1% (2 values) in GaN."], "members": [{"member": "Ti", "r²SCAN+rVV10": 12.86, "r²SCAN": 12.99, "PBEsol": 13.84, "LDA": 13.34, "HSE06": 12.54}, {"member": "Zr", "r²SCAN+rVV10": 14.43, "r²SCAN": 14.5, "PBEsol": 15.54, "LDA": 15.18, "HSE06": 14.32}, {"member": "Hf", "r²SCAN+rVV10": 13.1, "r²SCAN": 13.17, "PBEsol": 13.99, "LDA": 13.48, "HSE06": 13.07}, {"member": "Si", "r²SCAN+rVV10": 10.97, "r²SCAN": 11.08, "PBEsol": 11.7, "LDA": 11.2, "HSE06": 10.72}, {"member": "Ge", "r²SCAN+rVV10": 11.12, "r²SCAN": 11.23, "PBEsol": 11.95, "LDA": 11.39, "HSE06": 10.78}, {"member": "Sn", "note": "Its own record lists a doubt. In PBEsol the wurtzite phase's gap is under 0.6 eV, where a functional's error in the gap can weigh heavily on the responses.", "r²SCAN+rVV10": 11.96, "r²SCAN": 12.06, "PBEsol": 13.09, "LDA": 12.41, "HSE06": 11.4}], "agreement": {"margin": 0.05, "all methods": {"on_each_member's_sign": {"agree": 6, "disagree": 0}, "on_each_pair's_order": {"agree": 15, "disagree": 0}}, "r²SCAN against r²SCAN+rVV10": {"on_each_member's_sign": {"agree": 6, "disagree": 0}, "on_each_pair's_order": {"agree": 15, "disagree": 0}, "mean_difference": 0.0983, "mean_absolute_difference_as_percent_of_the_mean_size": 0.8, "mean_absolute_difference_in_changes_between_members_as_percent_of_their_mean_size": 1.8}, "PBEsol against r²SCAN+rVV10": {"on_each_member's_sign": {"agree": 6, "disagree": 0}, "on_each_pair's_order": {"agree": 15, "disagree": 0}, "mean_difference": 0.945, "mean_absolute_difference_as_percent_of_the_mean_size": 7.6, "mean_absolute_difference_in_changes_between_members_as_percent_of_their_mean_size": 12.1}, "LDA against r²SCAN+rVV10": {"on_each_member's_sign": {"agree": 6, "disagree": 0}, "on_each_pair's_order": {"agree": 15, "disagree": 0}, "mean_difference": 0.427, "mean_absolute_difference_as_percent_of_the_mean_size": 3.4, "mean_absolute_difference_in_changes_between_members_as_percent_of_their_mean_size": 13.7}, "HSE06 against r²SCAN+rVV10": {"on_each_member's_sign": {"agree": 6, "disagree": 0}, "on_each_pair's_order": {"agree": 15, "disagree": 0}, "mean_difference": -0.268, "mean_absolute_difference_as_percent_of_the_mean_size": 2.2, "mean_absolute_difference_in_changes_between_members_as_percent_of_their_mean_size": 14.1}}}, {"quantity": "the wurtzite phase's e33, in C/m²", "methods_and_checks": ["DFT, for one domain at 0 K, from structures that the learned potential PET-MAD proposed. Each functional has its own relaxations. This quantity wasn't checked against measurements in GaN."], "members": [{"member": "Ti", "r²SCAN+rVV10": 0.98, "r²SCAN": 0.9, "PBEsol": 0.97, "LDA": 1.06, "HSE06": 0.9}, {"member": "Zr", "r²SCAN+rVV10": 1.69, "r²SCAN": 1.56, "PBEsol": 1.7, "LDA": 1.89, "HSE06": 1.58}, {"member": "Hf", "r²SCAN+rVV10": 1.47, "r²SCAN": 1.35, "PBEsol": 1.44, "LDA": 1.56, "HSE06": 1.42}, {"member": "Si", "r²SCAN+rVV10": 0.74, "r²SCAN": 0.66, "PBEsol": 0.71, "LDA": 0.78, "HSE06": 0.7}, {"member": "Ge", "r²SCAN+rVV10": 0.73, "r²SCAN": 0.65, "PBEsol": 0.69, "LDA": 0.76, "HSE06": 0.69}, {"member": "Sn", "note": "Its own record lists a doubt. In PBEsol the wurtzite phase's gap is under 0.6 eV, where a functional's error in the gap can weigh heavily on the responses.", "r²SCAN+rVV10": 0.93, "r²SCAN": 0.85, "PBEsol": 0.88, "LDA": 0.96, "HSE06": 0.88}], "agreement": {"margin": 0.015, "all methods": {"on_each_member's_sign": {"agree": 6, "disagree": 0}, "on_each_pair's_order": {"agree": 14, "disagree": 0, "too_close_to_tell": 1}}, "r²SCAN against r²SCAN+rVV10": {"on_each_member's_sign": {"agree": 6, "disagree": 0}, "on_each_pair's_order": {"agree": 14, "disagree": 0, "too_close_to_tell": 1}, "mean_difference": -0.095, "mean_absolute_difference_as_percent_of_the_mean_size": 8.7, "mean_absolute_difference_in_changes_between_members_as_percent_of_their_mean_size": 5.3}, "PBEsol against r²SCAN+rVV10": {"on_each_member's_sign": {"agree": 6, "disagree": 0}, "on_each_pair's_order": {"agree": 14, "disagree": 0, "too_close_to_tell": 1}, "mean_difference": -0.025, "mean_absolute_difference_as_percent_of_the_mean_size": 2.6, "mean_absolute_difference_in_changes_between_members_as_percent_of_their_mean_size": 5.5}, "LDA against r²SCAN+rVV10": {"on_each_member's_sign": {"agree": 6, "disagree": 0}, "on_each_pair's_order": {"agree": 14, "disagree": 0, "too_close_to_tell": 1}, "mean_difference": 0.0783, "mean_absolute_difference_as_percent_of_the_mean_size": 7.2, "mean_absolute_difference_in_changes_between_members_as_percent_of_their_mean_size": 15.2}, "HSE06 against r²SCAN+rVV10": {"on_each_member's_sign": {"agree": 6, "disagree": 0}, "on_each_pair's_order": {"agree": 14, "disagree": 0, "too_close_to_tell": 1}, "mean_difference": -0.0617, "mean_absolute_difference_as_percent_of_the_mean_size": 5.7, "mean_absolute_difference_in_changes_between_members_as_percent_of_their_mean_size": 6.7}}}, {"quantity": "the wurtzite phase's d33 with its plane clamped, in pm/V", "methods_and_checks": ["DFT, for one domain at 0 K, from structures that the learned potential PET-MAD proposed. Each functional has its own relaxations. This quantity wasn't checked against measurements in GaN."], "members": [{"member": "Ti", "r²SCAN+rVV10": 2.97, "r²SCAN": 2.73, "PBEsol": 3.08, "LDA": 3.15, "HSE06": 2.72}, {"member": "Zr", "r²SCAN+rVV10": 5.96, "r²SCAN": 5.51, "PBEsol": 6.4, "LDA": 6.74, "HSE06": 5.61}, {"member": "Hf", "r²SCAN+rVV10": 5.04, "r²SCAN": 4.64, "PBEsol": 5.19, "LDA": 5.3, "HSE06": 4.93}, {"member": "Si", "r²SCAN+rVV10": 1.88, "r²SCAN": 1.71, "PBEsol": 1.92, "LDA": 1.96, "HSE06": 1.8}, {"member": "Ge", "r²SCAN+rVV10": 1.9, "r²SCAN": 1.74, "PBEsol": 1.91, "LDA": 1.96, "HSE06": 1.83}, {"member": "Sn", "note": "Its own record lists a doubt. In PBEsol the wurtzite phase's gap is under 0.6 eV, where a functional's error in the gap can weigh heavily on the responses.", "r²SCAN+rVV10": 2.66, "r²SCAN": 2.46, "PBEsol": 2.66, "LDA": 2.68, "HSE06": 2.52}], "agreement": {"margin": 0.05, "all methods": {"on_each_member's_sign": {"agree": 6, "disagree": 0}, "on_each_pair's_order": {"agree": 14, "disagree": 0, "too_close_to_tell": 1}}, "r²SCAN against r²SCAN+rVV10": {"on_each_member's_sign": {"agree": 6, "disagree": 0}, "on_each_pair's_order": {"agree": 14, "disagree": 0, "too_close_to_tell": 1}, "mean_difference": -0.27, "mean_absolute_difference_as_percent_of_the_mean_size": 7.9, "mean_absolute_difference_in_changes_between_members_as_percent_of_their_mean_size": 7.2}, "PBEsol against r²SCAN+rVV10": {"on_each_member's_sign": {"agree": 6, "disagree": 0}, "on_each_pair's_order": {"agree": 14, "disagree": 0, "too_close_to_tell": 1}, "mean_difference": 0.125, "mean_absolute_difference_as_percent_of_the_mean_size": 3.7, "mean_absolute_difference_in_changes_between_members_as_percent_of_their_mean_size": 8.9}, "LDA against r²SCAN+rVV10": {"on_each_member's_sign": {"agree": 6, "disagree": 0}, "on_each_pair's_order": {"agree": 14, "disagree": 0, "too_close_to_tell": 1}, "mean_difference": 0.23, "mean_absolute_difference_as_percent_of_the_mean_size": 6.8, "mean_absolute_difference_in_changes_between_members_as_percent_of_their_mean_size": 14.9}, "HSE06 against r²SCAN+rVV10": {"on_each_member's_sign": {"agree": 6, "disagree": 0}, "on_each_pair's_order": {"agree": 14, "disagree": 0, "too_close_to_tell": 1}, "mean_difference": -0.167, "mean_absolute_difference_as_percent_of_the_mean_size": 4.9, "mean_absolute_difference_in_changes_between_members_as_percent_of_their_mean_size": 6.4}}}, {"quantity": "the wurtzite phase's thickness coupling kt², in %", "methods_and_checks": ["DFT, for one domain at 0 K, from structures that the learned potential PET-MAD proposed. Each functional has its own relaxations. This quantity wasn't checked against measurements in GaN."], "members": [{"member": "Ti", "r²SCAN+rVV10": 2.5, "r²SCAN": 2.1, "PBEsol": 2.4, "LDA": 2.7, "HSE06": 2.2}, {"member": "Zr", "r²SCAN+rVV10": 7.3, "r²SCAN": 6.3, "PBEsol": 7.3, "LDA": 8.6, "HSE06": 6.5}, {"member": "Hf", "r²SCAN+rVV10": 6.0, "r²SCAN": 5.1, "PBEsol": 5.7, "LDA": 6.5, "HSE06": 5.7}, {"member": "Si", "r²SCAN+rVV10": 1.4, "r²SCAN": 1.1, "PBEsol": 1.3, "LDA": 1.5, "HSE06": 1.3}, {"member": "Ge", "r²SCAN+rVV10": 1.4, "r²SCAN": 1.1, "PBEsol": 1.2, "LDA": 1.5, "HSE06": 1.3}, {"member": "Sn", "note": "Its own record lists a doubt. In PBEsol the wurtzite phase's gap is under 0.6 eV, where a functional's error in the gap can weigh heavily on the responses.", "r²SCAN+rVV10": 2.3, "r²SCAN": 1.9, "PBEsol": 2.0, "LDA": 2.3, "HSE06": 2.1}], "agreement": {"margin": 0.15, "all methods": {"on_each_member's_sign": {"agree": 6, "disagree": 0}, "on_each_pair's_order": {"agree": 13, "disagree": 0, "too_close_to_tell": 2}}, "r²SCAN against r²SCAN+rVV10": {"on_each_member's_sign": {"agree": 6, "disagree": 0}, "on_each_pair's_order": {"agree": 14, "disagree": 0, "too_close_to_tell": 1}, "mean_difference": -0.55, "mean_absolute_difference_as_percent_of_the_mean_size": 15.8, "mean_absolute_difference_in_changes_between_members_as_percent_of_their_mean_size": 12.2}, "PBEsol against r²SCAN+rVV10": {"on_each_member's_sign": {"agree": 6, "disagree": 0}, "on_each_pair's_order": {"agree": 14, "disagree": 0, "too_close_to_tell": 1}, "mean_difference": -0.167, "mean_absolute_difference_as_percent_of_the_mean_size": 4.8, "mean_absolute_difference_in_changes_between_members_as_percent_of_their_mean_size": 5.1}, "LDA against r²SCAN+rVV10": {"on_each_member's_sign": {"agree": 6, "disagree": 0}, "on_each_pair's_order": {"agree": 14, "disagree": 0, "too_close_to_tell": 1}, "mean_difference": 0.367, "mean_absolute_difference_as_percent_of_the_mean_size": 10.5, "mean_absolute_difference_in_changes_between_members_as_percent_of_their_mean_size": 17.9}, "HSE06 against r²SCAN+rVV10": {"on_each_member's_sign": {"agree": 6, "disagree": 0}, "on_each_pair's_order": {"agree": 13, "disagree": 0, "too_close_to_tell": 2}, "mean_difference": -0.3, "mean_absolute_difference_as_percent_of_the_mean_size": 8.6, "mean_absolute_difference_in_changes_between_members_as_percent_of_their_mean_size": 9.7}}}, {"quantity": "the wurtzite phase's C33, in GPa", "methods_and_checks": ["DFT, for one domain at 0 K, from structures that the learned potential PET-MAD proposed. Each functional has its own relaxations. Against measurements, the stiffness of stress-free cells in r²SCAN+rVV10 had errors of −2 to +5% (5 values) in GaN."], "members": [{"member": "Ti", "r²SCAN+rVV10": 332.0, "r²SCAN": 329.0, "PBEsol": 314.0, "LDA": 335.0, "HSE06": 330.0}, {"member": "Zr", "r²SCAN+rVV10": 283.0, "r²SCAN": 282.0, "PBEsol": 266.0, "LDA": 280.0, "HSE06": 282.0}, {"member": "Hf", "r²SCAN+rVV10": 292.0, "r²SCAN": 292.0, "PBEsol": 277.0, "LDA": 294.0, "HSE06": 289.0}, {"member": "Si", "r²SCAN+rVV10": 393.0, "r²SCAN": 388.0, "PBEsol": 372.0, "LDA": 399.0, "HSE06": 388.0}, {"member": "Ge", "r²SCAN+rVV10": 382.0, "r²SCAN": 377.0, "PBEsol": 362.0, "LDA": 389.0, "HSE06": 378.0}, {"member": "Sn", "note": "Its own record lists a doubt. In PBEsol the wurtzite phase's gap is under 0.6 eV, where a functional's error in the gap can weigh heavily on the responses.", "r²SCAN+rVV10": 351.0, "r²SCAN": 346.0, "PBEsol": 333.0, "LDA": 358.0, "HSE06": 348.0}], "agreement": {"margin": 1.5, "all methods": {"on_each_member's_sign": {"agree": 6, "disagree": 0}, "on_each_pair's_order": {"agree": 15, "disagree": 0}}, "r²SCAN against r²SCAN+rVV10": {"on_each_member's_sign": {"agree": 6, "disagree": 0}, "on_each_pair's_order": {"agree": 15, "disagree": 0}, "mean_difference": -3.17, "mean_absolute_difference_as_percent_of_the_mean_size": 0.9, "mean_absolute_difference_in_changes_between_members_as_percent_of_their_mean_size": 4.6}, "PBEsol against r²SCAN+rVV10": {"on_each_member's_sign": {"agree": 6, "disagree": 0}, "on_each_pair's_order": {"agree": 15, "disagree": 0}, "mean_difference": -18.2, "mean_absolute_difference_as_percent_of_the_mean_size": 5.4, "mean_absolute_difference_in_changes_between_members_as_percent_of_their_mean_size": 4.6}, "LDA against r²SCAN+rVV10": {"on_each_member's_sign": {"agree": 6, "disagree": 0}, "on_each_pair's_order": {"agree": 15, "disagree": 0}, "mean_difference": 3.67, "mean_absolute_difference_as_percent_of_the_mean_size": 1.4, "mean_absolute_difference_in_changes_between_members_as_percent_of_their_mean_size": 8.1}, "HSE06 against r²SCAN+rVV10": {"on_each_member's_sign": {"agree": 6, "disagree": 0}, "on_each_pair's_order": {"agree": 15, "disagree": 0}, "mean_difference": -3.0, "mean_absolute_difference_as_percent_of_the_mean_size": 0.9, "mean_absolute_difference_in_changes_between_members_as_percent_of_their_mean_size": 3.1}}}]}